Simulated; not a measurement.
{"formula": "Mg4P6N12S", "space_group": "I-43m", "property": "surface energy and band edges", "of": {"face": "(1 0 0)", "termination": "half a plane of P, with 2 Mg at 0.65 Å beneath it as cut"}, "method": {"name": "r²SCAN on a slab, with HSE06 for the band edges that are marked so", "program": "dft", "known_error": "In our tests on ten faces, ionisation energies were on average 0.4 eV off in HSE06 and 0.8 in r²SCAN, and up to 1.1 and 1.7 too low (MgO), and seven faces' affinities 0.3 and 0.4 eV off on average, and up to 0.9 and 1.2; the surface energy is untested."}, "notes": ["The band edges are the crystal's own, and leave out the face's states in the gap.", "The cut leaves half of one plane on each side, and a face that ends in a whole plane can have very different values.", "The cut breaks 5.8 Mg–N (2.07 Å) and 5.8 P–N (1.63 Å) bonds per nm², for the two new faces together.", "The slab is bare and stoichiometric. A learned potential (PET-OMat) chose its cut and starting positions, from which r²SCAN relaxed it, with its middle held. A reconstruction may have been missed.", "The remaining notes are on the crystal's structure and ground state.", "The gap in r²SCAN is typically 20 to 30% too narrow, by our tests."], "caution": "Some of these results are doubtful; see the notes after them.", "structure": {"cell": {"a": 8.285}, "sites": [["Mg", "8c", 0.1713, 0.1713, 0.1713], ["P", "12d", 0.25, 0.5, 0], ["N", "24g", 0.1428, 0.1428, 0.4173], ["S", "2a", 0, 0, 0]], "relaxed_in": "r²SCAN", "starting_structure": "a measured one from the Crystallography Open Database", "slab": {"atoms": 115, "thickness_A": 20.7, "surface_cell": {"a": 8.29, "b": 8.29, "gamma": 90.0}}}, "values": {"surface_energy_J_per_m2": 2.07, "ionisation_energy_eV": 6.39, "electron_affinity_eV": 0.87, "ionisation_energy_hse06_eV": 6.95, "electron_affinity_hse06_eV": 0.59, "gap_at_face_eV": 1.13, "filled_surface_states_above_valence_top_eV": 1.37, "empty_surface_states_below_conduction_bottom_eV": 3.02, "tensile_surface_stress_averaged_over_directions_N_per_m": 3.0, "outer_atoms_move_out_from_slab_middle_A": {"P": 0.14}}, "ground_state": {"method": "r²SCAN", "program": "dft", "energy_above_hull_meV_per_atom": 0, "magnetic_order": "none"}, "notes_on_the_results": {"notes": ["Relaxing forms new N–N bonds of 1.51 Å.", "The face's states suggest that broken P–N bonds are left dangling, and a face that rebonds can have a far lower energy and other band edges."]}, "run_times": {"this_property": ["The learned potential PET-OMat, first guess at the structure, which DFT may not use (23 atoms): 9 s on 4 vCPUs (AMD EPYC).", "The learned potential PET-OMat, screening and relaxations of candidate slabs, 4 runs: from 1.8 min (at most 128 atoms, 1 face) to 4.8 min (at most 200 atoms, 2 faces) on 16 vCPUs (Intel Xeon), summing to 14 min.", "r²SCAN single point, 19 runs: from 19 s (69 atoms, 9 k-points, cell with vacuum) to 12 min (138 atoms, 40 k-points, cell with vacuum) on 16 vCPUs, summing to 43 min.", "r²SCAN single point, 5 runs: from 12 s (23 atoms, 54 k-points) to 68 s (46 atoms, 30 k-points) on 4 vCPUs (AMD EPYC), summing to 2.7 min.", "r²SCAN relaxation in a fixed cell, 7 runs (cell with vacuum): from 25 s (69 atoms, 4 k-points, 6 steps) to 8.7 min (138 atoms, 24 k-points, 8 steps) on 16 vCPUs (AMD EPYC), summing to 17 min.", "r²SCAN single point with band energies, 3 runs (cell with vacuum): from 83 s (115 atoms, 9 k-points, bands at 16 k-points) to 9.7 min (138 atoms, 40 k-points, bands at 17 k-points) on 16 vCPUs (AMD EPYC), summing to 14 min.", "r²SCAN single point with band energies (23 atoms, 3×3×3 k-mesh, bands at 1 k-point): 9 s on 4 vCPUs (AMD EPYC).", "HSE06 single point with band energies (23 atoms, 3×3×3 k-mesh, bands at 2 k-points): 22 s on 16 vCPUs (AMD EPYC).", "HSE06 single point, 3 runs (cell with vacuum): from 29 min (69 atoms, 4 k-points) to 3.2 h (92 atoms, 6 k-points) on 16 vCPUs (AMD EPYC), summing to 4.5 h.", "Together these used 97 vCPU-hours.", "These runs were for 6 cuts of its faces together."]}}